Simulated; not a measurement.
{"formula": "K2ReI2Cl4", "space_group": "I4/mmm", "property": "altermagnetism and spin splitting", "method": {"name": "r²SCAN+rVV10", "program": "dft", "known_error": "Its classing of a given order agreed with a second analysis for all 137 antiferromagnets in our tests, so it is as sure as the calculated order and structure."}, "notes": ["The values leave out spin–orbit coupling.", "The remaining notes are on the crystal's structure and ground state.", "Without a U, the gap in r²SCAN+rVV10 of a compound with moments on an open d shell can be several times too narrow.", "With spin–orbit coupling a gap in r²SCAN+rVV10 is usually too narrow, so it needn't be nearer the real one than the gap without.", "The magnetic orders were compared without spin–orbit coupling, which is strong on Re, and can change which is lowest.", "r²SCAN+rVV10 can choose the wrong magnetic order, or give one to a crystal that really has none."], "values": {"is_altermagnet": false, "largest_spin_moment_within_a_sphere_μB": 1.81}, "structure": {"cell": {"a": 7.217, "c": 10.56}, "sites": [["K", "4d", 0, 0.5, 0.25], ["Re", "2a", 0, 0, 0], ["I", "4e", 0, 0, 0.2587], ["Cl", "8h", 0.2311, 0.2311, 0]], "relaxed_in": "r²SCAN+rVV10", "starting_structure": "a calculated one from the Alexandria database"}, "ground_state": {"method": "r²SCAN+rVV10", "program": "dft", "energy_above_hull_meV_per_atom": 30, "magnetic_order": "antiferromagnetic"}, "notes_on_the_results": {"notes": ["In the calculated order, spins are parallel out to 7.22 Å, and opposed in all of the Re–Re pairs at 7.34 Å and in none at 10.21 Å. The real crystal's pattern can be another.", "It isn't an altermagnet, since a translation takes one spin's atoms to the other's, which makes the two spins' bands the same at every k-point. None of the orders that were searched is one."]}}